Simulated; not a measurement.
{"formula": "Zr3Ir2PdZn2Al", "space_group": "Amm2", "property": "Mössbauer parameters", "of": {"nucleus": "193Ir"}, "method": {"name": "r²SCAN", "program": "dft", "known_error": "These runs use's own PAW data, which differ from the ground state's."}, "notes": ["Spin–orbit coupling is left out, which can move the gradients at and beside Ir. In our tests it moved some heavy elements' by next to nothing, and Bi's in Bi₂Se₃ by over half."], "values": {"sites": {"Ir": {"isomer_shift_mm_per_s": 1.9, "quadrupole_splitting_mm_per_s": 5.78, "Vzz_1e21_V_per_m2": 37.3, "asymmetry": 0.15, "Vzz_axis": "along a"}}}, "structure": {"cell": {"a": 3.394, "b": 12.631, "c": 7.199}, "sites": [["Zr", "2a", 0, 0, 0], ["Zr", "4d", 0, 0.2058, 0.3983], ["Ir", "4e", 0.5, 0.1634, 0.1044], ["Pd", "2a", 0, 0, 0.5949], ["Zn", "4e", 0.5, 0.1343, 0.7309], ["Al", "2b", 0.5, 0, 0.3384]], "relaxed_in": "r²SCAN", "starting_structure": "a calculated one from the Open Quantum Materials Database"}, "ground_state": {"method": "r²SCAN", "program": "dft", "energy_above_hull_meV_per_atom": 9, "magnetic_order": "none"}, "notes_on_the_results": {"notes": ["The parameters are for atoms at rest. Velocities are for the γ ray of 73 keV. The splitting has the sign of eQVzz, for the ground level's tabulated quadrupole moment Q of +751 mb (Stone, IAEA, INDC(NDS)-0833, 2021).", "By Löwdin's projections in the DFT code, Ir's d orbitals hold 8.09 electrons, and dxy + dx²−y² − (dxz + dyz)/2 − dz² is +0.04, with z along the axis of Vzz. These counts move charge from anions to cations, so they compare only between sites with like neighbours, and to about 0.03 electron. A positive imbalance makes Vzz more positive, but uneven p orbitals, which aren't counted, often outweigh it.", "The isomer shift is against Ir metal, from the density at the nucleus by a straight line that is fitted to the measured shifts of 7 sites. So few sites make the known error itself unsure, and five of them are complex ions, which we calculated in salts of our own choice."]}, "run_times": {"this_property": ["r²SCAN single point with electric field gradients (9 atoms, 2,688 k-points): 2.5 min on 4 vCPUs (Intel Xeon).", "r²SCAN single point with electric field gradients on a coarser k-mesh as a check (9 atoms, 1,200 k-points): 58 s on 4 vCPUs (Intel Xeon).", "r²SCAN single point (9 atoms, 600 k-points): 50 s on 4 vCPUs (AMD EPYC).", "Together these used 17 vCPU-minutes."]}}